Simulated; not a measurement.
{"film": "amorphous Ga₂O₃", "defect": "one added H", "series": "Added H atoms in amorphous Ga₂O₃, from site to site", "method": "Plane-wave PAW DFT in our DFT code, at the one k-point (¼, ¼, ¼) and at the film's own fixed lattice. r²SCAN found the structures, with the middle of a smooth cutoff at 330 eV in the searches and then at 540 eV. HSE06, DD-PBE0 and HISS are single points at those structures, at 510 eV. DD-PBE0 has 1/ε∞ = 0.307 of exact exchange, by the film's calculated ε∞, and HISS is a double range-separated hybrid. An even number of electrons was relaxed without spin, and then tested for a lower magnetic state in r²SCAN, but in the hybrids only at saddles with a narrow gap. \"HSE06, relaxed\" is no single point, but has each structure converged again in HSE06. At each charge DFT relaxed starting structures about the site, and for a full shell that stayed there a learned potential proposed more. The lowest form at the site was taken, which needn't be the lowest in the cell. Where hops were searched, it then settled, step by step, into any lower minimum that it reaches with its electrons kept, either over less than 0.2 eV or, if that minimum is no hop away, by a way no higher than its lowest hop. Values are for the settled form unless they say otherwise. H was searched throughout one sphere, of radius 3.5 Å about an O, so its forms lie at different places. At +1 it's a hydroxyl. At −1 it was searched as H⁻ on metal, and separately as a hydroxyl beside two electrons that metals trap within 4.2 Å of the H, and a level takes the lower of those in each method unless it says otherwise. That second search mostly began by drawing two metals together as the O between them made way. It had no learned potential, hops or settling, so how fast its form arises is unknown, and charge 0 wasn't started from it. A formation energy has the Fermi level at the conduction edge, counts O from ½O₂ and H from ½H₂ at rest, and has Kumagai and Oba's correction for a charge's images. A level (q/q′) is the Fermi level at which those charges tie. Levels are counted from the same method's conduction edge in the perfect cell, with its atoms at rest, so a negative one is in the gap and a positive one in the band. That edge is at Γ, from a 2×2×2 mesh. Electrons that spread over more than a quarter of the atoms are the band's, and give no value. Atoms' shares and charges, lengths and harmonic wavenumbers are r²SCAN's. A free energy adds the ideal gas and three modes for each atom that comes or goes, and no other change in the film's vibrations or edges. To see whether the glass itself had relaxed, each full shell's form was undone, with any missing O put back in the best of up to 25 holes. A form one hop away wasn't, and may include such a gain. It's the end of one of the lowest few hops, and others may end lower. In, Ga and Zn count as bonded to O within 2.65, 2.35 and 2.5 Å, and to H within 2.45, 2.2 and 2.25. A bond to O is broken or made if it passes that by 0.15 Å on both sides. Coordinates are in Å from the O, the vacant site, the H or the middle of two H.", "film's_making": "The film is modelled by 8 cubic, periodic and stoichiometric cells of 180 atoms, with no surface and no hydrogen of their own. A learned potential cooled each from a melt, at 10 K/ps from 1,900 to 700 K, at no pressure. r²SCAN relaxed the cells to zero pressure, though a cube keeps a shear stress of about 1 GPa, and aged them: it put a vacancy (neutral, and +2) or a proton at each O, or a hydride beside each metal atom, relaxed, undid that and relaxed again, and kept any form that was over 0.04 eV lower with no O–O or metal–metal bond. A wider search can still find lower ones. A sputtered or ALD film isn't made so, and its structure may differ.", "known_errors": "At 34 sites r²SCAN's search was repeated with twice the effort and another seed. Of their 60 forms, 49 kept their energy within 0.05 eV. Seven came out lower, by up to 0.4 eV (about 30% of r²SCAN's gap), and four higher, by up to 0.75. Forms in five compositions were relaxed again in cells eight times as large, in r²SCAN at the lower cutoff and with no new search. Some bare vacancies then gave their electrons to the band, and fell by 0.4 to 1.5 eV (30% of r²SCAN's gap or more), so the small cell can hold forms that a film wouldn't. They were all three neutral ones whose filled level lay within 0.3 eV of the conduction edge, three of 13 from there to 0.7, and seven of nine at +1 within 0.6, but none of 13 deeper forms. With electrons kept at the defect, 39 levels moved by 0.05 eV (root mean square; 4% of that gap), and 81 formation energies by 0.06, but 20 others, in which more than five atoms move over 0.5 Å, by 0.18 (15%). At the same structures, 16 r²SCAN levels differed in VASP by 0.04 eV, and 40 formation energies by 0.07 (root mean squares; 3 and 5% of the gap). From each method's conduction edge, 29 levels lay on average 0.57 eV higher in r²SCAN than in the RPA with G₀W₀'s edge, and 0.40 higher in HSE06 (19 and 14% of G₀W₀'s gap). DD-PBE0's and HISS's differed from the RPA's by 2 and 5% of it (root mean squares), though their gaps are 17% wider. Those tests were made before the hydroxyl was searched at −1. With about twice the starts its energy stayed within 0.05 eV at 17 of 24 sites, fell at six, by up to 0.3 eV (about 25% of r²SCAN's gap), and rose at one, by 0.4. A site then also starts from the whole cell's other minima, which lowered about one in eight, by a median of 0.3 eV and up to 1.2. Others may be missed by as much. In cells eight times as large, 20 forms with two electrons trapped beside one H were relaxed again too. Five of the nine whose filled level lay over r²SCAN's conduction edge or within 0.3 eV of it gave them to the band, but none of 11 deeper ones. With their electrons kept, their levels moved by 0.05 eV (root mean square; 3% of r²SCAN's gap). With the hydroxyl, 13 r²SCAN levels differed in VASP by 0.02 eV (2% of the gap), and 11 lay on average 0.57 eV over the RPA's, HSE06's 0.36 over, DD-PBE0's 0.04 under and HISS's 0.06 over (19, 12, 1 and 2% of G₀W₀'s gap). The correction for images puts its whole charge at the H, which by a model of two point charges lowers its level by about 0.02 eV.", "lab_check": "We found no measured thermodynamic level or formation energy of this defect in an amorphous film, so those and their trends with composition are unchecked. r²SCAN and HSE06 make H a shallow donor in crystalline ZnO, In₂O₃ and β-Ga₂O₃, as H or muonium is observed to be, while DD-PBE0 and HISS put its (+1/−1) level 0.3 eV under β-Ga₂O₃'s conduction edge. In dense amorphous InGaZnO₄ each method makes the lowest H⁺ stabler than the lowest H⁻ up to the conduction edge, in all eight cells, and in HSE06 no neutral atom was stable at any of 58 sites, as measured carriers and muons imply. A hydroxyl beside two trapped electrons, which was searched after that check, is stabler than the cell's lowest H⁺ at the edge in one of them in DD-PBE0 and HISS, and in none in r²SCAN or HSE06. With no bar set, H⁻'s filled level there (at the 50 or so sites where it stood out from the valence band) was on average 27% shallower in HSE06 than a measured state that grows with H but may be OH's, and 3 to 6% deeper in HISS and DD-PBE0. Five of hydrogen's harmonic wavenumbers in crystalline ZnO and In₂O₃ were 5.3% from measured ones in r²SCAN (root mean square, with the stretches' anharmonicity taken out), which just misses our bar of 5%. HSE06's gap of amorphous InGaZnO₄ is 21% under measured ones, and DD-PBE0's and HISS's are 8 to 9% over.", "cell": {"atoms": "Ga72 O108", "side_Å": 12.88, "film's_density_g/cm³": 5.26}, "site": "cell 2, site 114, an O that was chosen at random, apart from its cell's others", "cell's_gap_eV": {"r²SCAN": 2.5, "HSE06": 3.67, "DD-PBE0": 4.98, "HISS": 4.73, "HSE06, relaxed": 3.7}, "calculated_static_permittivity_in_the_correction": 11.1, "charges": [{"charge": "+1", "starting_structures": "58, of which 21 went to another place or bonding", "hydrogen_is": "a hydroxyl", "hydrogen": [{"nearest_O_Å": 0.97, "next_O_Å": 2.25, "between_those_O_Å": 2.65, "nearest_O's_metals": "Ga at 1.86 Å (5 O), Ga at 1.95 Å (5 O)", "Bader_charge_e": 0.6}], "from_the_chosen_site_Å": 3.87, "film's_change": {"furthest_move": "O by 0.66 Å", "move_over_0.5_Å": "1 O", "bonds_made": "1 Ga–O"}, "atoms_within_3.5_Å_xyz": "H 0.00 0.00 0.00; O -0.25 -0.49 0.80; O -1.76 -0.29 -1.36; O 0.82 0.25 -2.10; Ga -1.99 -1.17 0.24; Ga 1.33 -1.19 1.50; O 2.48 0.00 0.48; Ga 0.42 2.00 -1.86; Ga -0.44 -1.10 -2.58; O -0.50 -2.51 -1.41; O -1.33 2.28 -1.57; O 1.60 2.68 -0.55; Ga 2.47 1.83 0.89; O -3.05 -0.10 1.44; O 1.79 -2.83 0.52", "H's_wavenumbers_cm⁻¹": [3676, 1043, 620], "formation_energy_eV": {"r²SCAN": -0.23, "HSE06": 0.03, "DD-PBE0": 0.55, "HISS": 0.44, "HSE06, relaxed": 0.06}, "of_which_the_images'_correction_in_r²SCAN_eV": 0.14, "to_add_for_a_free_energy_eV": {"for its H, against 0.05 bar of H₂": {"250 °C": 0.57}}}, {"charge": "0", "searched_without": "any start from the hydroxyl beside trapped electrons, which with one electron may be a form too, and the lowest", "starting_structures": "2, of which 1 gave electrons to the conduction band", "hydrogen_is": "H on metal", "hydrogen": [{"nearest_O_Å": 2.032, "its_metals": "Ga at 1.75 Å (4 O)", "Bader_charge_e": -0.13}], "from_the_chosen_site_Å": 2.95, "film's_change": {"furthest_move": "O by 0.62 Å", "move_over_0.5_Å": "1 O", "bonds_broken": "1 Ga–O"}, "formation_energy_eV": {"r²SCAN": 2.53, "HSE06": 2.69, "DD-PBE0": 2.7, "HISS": 2.81, "HSE06, relaxed": 2.68}}, {"charge": "−1", "searched_as": "H⁻ on metal", "starting_structures": "45, of which 10 went to another place or bonding and 5 gave electrons to the conduction band", "hydrogen_is": "H on metal", "hydrogen": [{"nearest_O_Å": 2.408, "its_metals": "Ga at 1.62 Å (4 O), Ga at 1.96 Å (4 O)", "Bader_charge_e": -0.46}], "from_the_chosen_site_Å": 2.79, "film's_change": {"furthest_move": "O by 0.89 Å", "move_over_0.5_Å": "2 O", "bonds_broken": "1 Ga–O", "bonds_made": "1 Ga–O"}, "atoms_within_3.5_Å_xyz": "H 0.00 0.00 0.00; Ga 0.89 0.62 1.21; Ga -1.71 0.87 0.40; O -0.60 -1.25 -1.97; O -0.49 1.90 1.40; O 1.81 -1.73 0.04; O -1.89 1.11 -1.42; O 0.58 -1.04 2.37; O -2.21 -0.89 1.17; Ga 0.68 -2.30 -1.29; O 2.32 1.53 0.25; Ga -0.60 0.36 -2.76; O 0.65 1.71 -2.40; Ga -1.19 -1.47 2.58", "H's_wavenumbers_cm⁻¹": [1729, 1017, 742], "highest_filled_Kohn–Sham_level_with_over_8%_on_H,_where_near_or_over_the_valence_edge_eV": {"r²SCAN": -2.12, "HSE06": -3.1, "DD-PBE0": -4.34, "HISS": -3.98, "HSE06, relaxed": -3.13}, "formation_energy_eV": {"r²SCAN": 0.87, "HSE06": 0.66, "DD-PBE0": 0.11, "HISS": 0.31, "HSE06, relaxed": 0.63}, "of_which_the_images'_correction_in_r²SCAN_eV": 0.11, "to_add_for_a_free_energy_eV": {"for its H, against 0.05 bar of H₂": {"100 °C": 0.33}}}, {"charge": "−1", "searched_as": "a hydroxyl beside two trapped electrons", "starting_structures": "82, of which 24 went to another place or bonding, 3 gave electrons to the conduction band and 2 trapped their charge elsewhere in the film", "hydrogen_is": "a hydroxyl", "hydrogen": [{"nearest_O_Å": 0.981, "next_O_Å": 1.54, "between_those_O_Å": 2.51, "nearest_O's_metals": "Ga at 1.93 Å (5 O), Ga at 1.96 Å (5 O)", "Bader_charge_e": 0.62}], "trapped_electrons": {"of_the_highest_filled_level": "Ga with 3 O has 21% (and gains 0.69 e), Ga with 3 O has 16% (and gains 0.54 e)", "closest_of_those_metals": "Ga–Ga at 2.44 Å, against 3.44 in the perfect film"}, "from_the_chosen_site_Å": 3.25, "film's_change": {"furthest_move": "O by 1.72 Å", "move_over_0.5_Å": "5 O and 1 Ga", "bonds_broken": "4 Ga–O", "bonds_made": "3 Ga–O"}, "atoms_within_3.5_Å_xyz": "H 0.00 0.00 0.00; O -0.01 0.98 -0.03; O 0.16 -1.52 0.14; Ga -0.92 -1.64 -1.44; Ga -0.62 1.74 1.63; Ga 1.75 1.81 -0.22; Ga 2.02 -1.62 0.14; O -2.24 -0.29 -1.33; Ga -0.06 -1.61 2.11; O -1.18 -0.03 2.40; O 2.67 0.11 0.06; O 0.90 2.82 1.14; O 1.18 -0.52 3.14; O 1.70 2.12 -2.13; Ga -2.30 1.27 -2.25", "H's_wavenumbers_cm⁻¹": [3294, 1121, 973], "trapped_electrons'_Kohn–Sham_level_eV": {"r²SCAN": -1.95, "HSE06": -2.78, "DD-PBE0": -3.96, "HISS": -3.53, "HSE06, relaxed": -2.8}, "formation_energy_eV": {"r²SCAN": 0.76, "HSE06": 0.5, "DD-PBE0": 0.0, "HISS": 0.2, "HSE06, relaxed": 0.48}, "of_which_the_images'_correction_in_r²SCAN_eV": 0.12, "relaxed_at_+1,_in_r²SCAN_at_the_lower_cutoff": {"over_the_form_given_at_+1_eV": 1.99, "film's_furthest_atom_from_its_first_place_Å": 0.95}}], "level_(+1/−1)_from_the_conduction_edge_eV": {"r²SCAN": 0.49, "HSE06": 0.24, "DD-PBE0": -0.28, "HISS": -0.12, "HSE06, relaxed": 0.21}, "that_level_with_each_form_at_−1_eV": {"searched as H⁻ on metal": {"r²SCAN": 0.55, "HSE06": 0.31, "DD-PBE0": -0.22, "HISS": -0.06, "HSE06, relaxed": 0.28}, "searched as a hydroxyl beside two trapped electrons": {"r²SCAN": 0.49, "HSE06": 0.24, "DD-PBE0": -0.28, "HISS": -0.12, "HSE06, relaxed": 0.21}}, "stable_charge_at_the_conduction_edge,_before_any_hop": {"r²SCAN": "+1", "HSE06": "+1", "DD-PBE0": "−1", "HISS": "−1", "HSE06, relaxed": "+1"}, "those_methods_agree_on_it": false, "notes": ["At charge +1, it settled outside the places or the bonding that were searched, and the values are for where it went.", "In the second form at −1, the film doesn't go back once the defect is undone, but in r²SCAN stays 2.42 eV over where it began."], "note_on_the_runs": "A run of rough relaxations has up to four, with the time of all and the steps of the longest.", "run_times": ["rough r²SCAN relaxations of a search, in our DFT code, 33 runs (180 to 181 atoms): 33 to 667 s each on 8 vCPUs (AMD EPYC).", "relaxations with a learned potential, and not DFT, 2 runs (181 atoms): 5 to 6 s each on one shared H100.", "r²SCAN relaxation and single point, in our DFT code, 8 runs (180 to 181 atoms): 206 to 419 s each on 8 vCPUs (AMD EPYC, Intel Xeon).", "single points in HSE06, DD-PBE0, HISS, with the search for lower states, in our DFT code, 4 runs (180 to 181 atoms): 35 to 105 s each on one H200.", "HSE06 relaxation and single point, in our DFT code, 4 runs (180 to 181 atoms): 20 to 44 s each on one H200.", "r²SCAN force constants by finite differences, in our DFT code, 3 runs (181 atoms): 222 to 517 s each on 8 vCPUs (AMD EPYC, Intel Xeon).", "the molecule H₂ in each method, in our DFT code (2 atoms): 47 s on one H200.", "rough r²SCAN relaxations of a search, in our DFT code, 23 runs (180 to 181 atoms): 221 to 3,563 s each on 4 vCPUs (AMD EPYC, Intel Xeon).", "single points in HSE06, DD-PBE0, HISS, with the search for lower states, in our DFT code (181 atoms): 43 s on one H100.", "HSE06 relaxation and single point, in our DFT code (181 atoms): 35 s on one H100.", "single points in r²SCAN, HSE06, DD-PBE0, HISS, with the search for lower states, in our DFT code (180 atoms): 117 s on one H200.", "single points in HSE06, with the search for lower states, in our DFT code (180 atoms): 35 s on one H200."]}